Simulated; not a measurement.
{"formula": "Ca5Si2As", "space_group": "I4/mcm", "property": "a calculation that gave no result", "of": {"calculation": "magnetocrystalline anisotropy", "settings": {"functional": "r2SCAN", "self-consistent": false}}, "method": {"name": "magnetocrystalline anisotropy, for the crystal as relaxed in r²SCAN", "program": "dft"}, "caution": "The crystal's structure or ground state is in some doubt; see the notes after the results.", "structure": {"cell": {"a": 7.634, "c": 14.435}, "sites": [["Ca", "4c", 0, 0, 0], ["Ca", "16l", 0.1731, 0.6731, 0.1433], ["Si", "8h", 0.3859, 0.8859, 0], ["As", "4a", 0, 0, 0.25]], "relaxed_in": "r²SCAN", "starting_structure": "a calculated one from the Alexandria database"}, "ground_state": {"method": "r²SCAN", "program": "dft", "energy_above_hull_meV_per_atom": 6, "magnetic_order": "ferromagnetic", "kind_of_order_is_decided_in_this_method": false}, "notes_on_the_results": {"notes": ["The anisotropy is not settled, since the spins' response to spin–orbit coupling could not be solved.", "The remaining notes are on the crystal's structure and ground state.", "The magnetic order is undecided, since a rougher run with opposed spins, which are slight within the atomic spheres, ended near or below parallel spins and wasn't followed up. DFT often gives a metal weak moments that the real one lacks, so this one's may not be real."]}, "run_times": {"this_calculation": ["r²SCAN single point with force-theorem magnetic anisotropy, stopped by an error (16 atoms, 5×5×5 k-mesh, spin-polarised): 55 s on 16 vCPUs (AMD EPYC)."]}}